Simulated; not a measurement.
{"formula": "C14H18Cl2N2O2Ti", "space_group": "Cc", "property": "band gap", "method": {"name": "HSE06, without phonons or spin–orbit coupling, but for the values that name the coupling", "program": "dft", "known_error": "In our tests on crystals of molecules or rare-gas atoms, HSE06's gap was 2 to 4.6 eV narrower than our G₀W₀'s and 3.8 narrower than one measured band gap, though 0.3 above one edge of absorption."}, "caution": "The crystal's structure or ground state is in some doubt; see the notes after the results.", "values": {"band_gap_eV": 4.49, "gap_type": "direct", "valence_top_at": "Γ", "conduction_bottom_at": "Γ", "least_direct_gap_eV": 4.49, "band_gap_with_spin_orbit_eV": 4.49}, "structure": {"cell": {"a": 6.527, "b": 15.542, "c": 15.896, "beta": 93.69}, "sites": [["N", "4a", 0.008, 0.0411, 0.003], ["N", "4a", 0.0493, 0.0993, 0.1735], ["H", "4a", 0.0634, 0.1054, 0.8042], ["H", "4a", 0.0335, 0.3865, 0.4519], ["H", "4a", 0.0771, 0.4005, 0.9107], ["H", "4a", 0.0303, 0.1434, 0.4487], ["H", "4a", 0.0808, 0.2864, 0.9196], ["H", "4a", 0.0898, 0.3151, 0.1708], ["H", "4a", 0.1834, 0.3518, 0.0042], ["H", "4a", 0.14, 0.3469, 0.7787], ["H", "4a", 0.178, 0.2133, 0.3885], ["H", "4a", 0.195, 0.3548, 0.3154], ["H", "4a", 0.2554, 0.0421, 0.9286], ["H", "4a", 0.1984, 0.1009, 0.3753], ["H", "4a", 0.2404, 0.4577, 0.5662], ["H", "4a", 0.2747, 0.216, 0.0489], ["H", "4a", 0.2757, 0.1982, 0.7494], ["H", "4a", 0.3262, 0.473, 0.7268], ["H", "4a", 0.3342, 0.2061, 0.5321], ["H", "4a", 0.4358, 0.2126, 0.1415], ["Ti", "4a", 0.2257, 0.0041, 0.6098], ["C", "4a", 0.0285, 0.2524, 0.1853], ["C", "4a", 0.0619, 0.3465, 0.954], ["C", "4a", 0.095, 0.0589, 0.9309], ["C", "4a", 0.1226, 0.1781, 0.1581], ["C", "4a", 0.1784, 0.1517, 0.4216], ["C", "4a", 0.1923, 0.4016, 0.4429], ["C", "4a", 0.2829, 0.3834, 0.3683], ["C", "4a", 0.2779, 0.3373, 0.7456], ["C", "4a", 0.3086, 0.4405, 0.5083], ["C", "4a", 0.3085, 0.1789, 0.1071], ["C", "4a", 0.3522, 0.1508, 0.4901], ["C", "4a", 0.353, 0.2556, 0.7294], ["C", "4a", 0.3807, 0.4081, 0.717], ["C", "4a", 0.4879, 0.4044, 0.362], ["O", "4a", 0.3423, 0.0759, 0.5405], ["O", "4a", 0.3656, 0.0952, 0.0877], ["Cl", "4a", 0.4018, 0.0284, 0.7414], ["Cl", "4a", 0.4566, 0.3992, 0.1393]], "relaxed_in": "r²SCAN+rVV10", "starting_structure": "a measured one from the Crystallography Open Database"}, "ground_state": {"method": "r²SCAN+rVV10", "program": "dft", "energy_above_hull_meV_per_atom": 195, "band_gap_eV": 3.51, "magnetic_order": "none"}, "notes_on_the_results": {"notes": ["Spin–orbit coupling doesn't change the gap in r²SCAN on this structure, and so is taken not to change HSE06's.", "The remaining notes are on the crystal's structure and ground state.", "The crystal's relaxation moved far from the starting structure."]}, "run_times": {"this_property": ["HSE06 single point with band energies (78 atoms, 12 k-points, bands at 4 k-points): 84 s on 32 vCPUs (Intel Xeon).", "r²SCAN single point, 2 runs (78 atoms): 14 s (12 k-points) and 45 s (48 k-points) on 16 vCPUs.", "r²SCAN single point with band energies, 2 runs (78 atoms, 12 k-points): 22 s (bands at 38 k-points) and 26 s (bands at 5 k-points) on 16 vCPUs.", "r²SCAN+SOC single point with band energies (78 atoms, 12 k-points, with a search for the band edges over many further k-points): 2.3 min on 16 vCPUs (AMD EPYC).", "Together these used 1.8 vCPU-hours.", "Of these, the runs added for a study of the band edges with spin–orbit coupling (methods run: r²SCAN, r²SCAN+SOC) used 65 vCPU-minutes.", "A calculation may also rest on runs that weren't added for it."]}}